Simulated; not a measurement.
{"formula": "Nb2VMo8", "space_group": "P1", "property": "optical response and colour of a metal", "method": {"name": "r²SCAN", "program": "dft", "known_error": "In our tests on 21 metals, its reflectance near 633 nm missed the measured one by 4 percentage points in the median, but by 19 to 28 in copper, TiN and AuAl₂, and in an earlier test by 38 in VN."}, "notes": ["The spectrum is that of independent particles, without local fields or spin–orbit coupling. The free electrons' damping isn't calculated, but taken as 0.1 eV. The transitions between bands are smeared by 0.1 eV, and their lifetimes, which would smooth peaks and dips, are left out.", "A reflectance is a flat surface's at normal incidence, and the colour is that of its mirror reflection in daylight. They and ε are means over polarisations. The film is free-standing and has that mean ε, and the sunlight is AM1.5G. The sphere is far smaller than the wavelength, and a value for a range is a mean over photon energy.", "The lowest plasmon is taken as the first energy at which ε₁ rises through zero with an ε₂ under 2, or under 5 if that zero is sharp. The strongest peak of energy loss can lie far higher. Over 8 eV ε₁ often grazes zero, so the plasmon can be many eV wide, and another zero could have counted. Its energy hasn't been tested against measurement."], "values": {"unscreened_plasma_energy_of_free_electrons_eV": 6.84, "least_unscreened_plasma_energy_over_polarisations_eV": 6.35, "polarisation_of_plasmon_and_onset": "in the direction in which the crystal conducts best", "lowest_plasmon_eV": 11.12, "interband_onset_eV": null, "reflectance_percent": {"450 nm": 59, "550 nm": 60, "633 nm": 61, "650 nm": 62}, "permittivity_at_633_nm": {"ε1": -2.5, "ε2": 29}, "interband_ε2": {"0.5 eV": 52, "0.75 eV": 39, "1 eV": 41, "1.25 eV": 38, "1.5 eV": 34, "2 eV": 28, "3 eV": 22, "5 eV": 18}, "plasmonic_quality_−ε1/ε2_at_633_nm": 0.09, "colour_CIELAB": {"L*": 82, "a*": -1, "b*": 1, "C*": 2}, "sunlight_absorbed_by_an_opaque_piece_percent": 33, "daylight_through_a_10_nm_film_percent": 14, "width_of_hyperbolic_range_eV": 0.0, "absorption_of_a_small_sphere_in_water_um2_per_um3": {"400 to 700 nm": 10, "700 to 1350 nm": 3.6}, "mean_interband_ε2_from_800_to_2500_nm": 39}, "structure": {"cell": {"a": 2.75, "b": 6.874, "c": 9.332, "alpha": 92.23, "beta": 95.65, "gamma": 97.69}, "sites": [["Nb", "1a", 0, 0, 0], ["Nb", "1a", 0.2834, 0.4595, 0.3673], ["V", "1a", 0.1856, 0.6363, 0.908], ["Mo", "1a", 0.1006, 0.8242, 0.4588], ["Mo", "1a", 0.3743, 0.2815, 0.8202], ["Mo", "1a", 0.4654, 0.0935, 0.2761], ["Mo", "1a", 0.5513, 0.9107, 0.729], ["Mo", "1a", 0.6421, 0.7295, 0.1812], ["Mo", "1a", 0.7374, 0.5502, 0.6438], ["Mo", "1a", 0.8177, 0.371, 0.0888], ["Mo", "1a", 0.9148, 0.1831, 0.5499]], "relaxed_in": "r²SCAN", "starting_structure": "a calculated one from the Alexandria database"}, "ground_state": {"method": "r²SCAN", "program": "dft", "energy_above_hull_meV_per_atom": 32, "magnetic_order": "none"}, "notes_on_the_results": {"notes": ["The free electrons' plasma energy is 6.84 eV (7.3 at 4° from a, 6.8 nearly perpendicular to the ac plane and 6.4 perpendicular to the ab plane). The plasmon is given for light polarised in the direction in which the crystal conducts best. That polarisation's ε₁ first rises through zero at 2.14 eV, but with an ε₂ of 29 that is too damped to count as a plasmon. The lowest zero that is sharp, or has little loss, is the plasmon at 11.12 eV.", "For light polarised in the direction in which the crystal conducts best, the ε₂ of the transitions between bands is already over 1 at 0.3 eV, the lowest energy that is looked at, so no onset is given. A clear window, in which it stays under 1 just above the plasmon, is looked for only where the plasmon lies under 5 eV.", "The absorption of a small sphere of it in water has no strong, clear peak between 0.5 and 5 eV, but rises to 24 μm² per μm³ by 5 eV. The sphere's plasmon needs ε₁ near −3.5 and a small ε₂.", "From 3.09 eV to 3.83 eV, ε₁ is negative for one polarisation and positive for another, and that is the widest of several such stretches. But to count as hyperbolic it has to be larger in size than ε₂ in both, and no such range is 0.05 eV wide. Within that stretch it comes nearest at 3.30 eV, where ε is −1.3 + 22i along a and 1.3 + 21i at 15° from c."]}, "run_times": {"this_property": ["r²SCAN single point with independent-particle optics (11 atoms, 390 k-points, 195-point k-mesh for the optics, 187 bands, k·p interpolation between the k-points): 2.6 min on 16 vCPUs (AMD EPYC)."]}}